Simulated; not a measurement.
{"material": "amorphous Hf₀.₈Ti₀.₂O₂ on monolayer MoS₂", "family": "amorphous insulators on monolayer channels", "design": {"channel": "MoS2", "host": "Hf", "guest": "Ti", "share": 0.2, "nitrogen": 0}, "what": "one periodic stack of amorphous Hf₀.₈Ti₀.₂O₂ and monolayer MoS₂, with two interfaces", "formula": "Hf28Mo12Ti7H8O74S24", "method": "A stack is periodic, with one perfect trigonal prismatic sheet of 12 formula units between the two faces of a film of the insulator. The film was melted and quenched alone by the learned potential PET-MAD, with every mass set to 25 u, and four hydrogens on each face, which extra anions balance (two H₂O in an oxide). Restraints kept it within 21 Å, the anions apart, and each hydrogen on an anion near its face. That potential, with D3's dispersion, laid the sheet on the film and set the stack's height. Then r²SCAN+rVV10 relaxed its atoms for up to about eight steps at Γ, and r²SCAN at one other k-point lined up the sheet and the film's middle by the potentials at their atoms. The insulator's edges are medians over 6 cells of the glass alone, which PET-MAD quenched and r²SCAN relaxed. They are from PBE0 with 1/ε∞ of exact exchange, in one snapshot of PET-MAD's zero-point and 300 K vibrations. The sheet is cut from the 2H crystal, as r²SCAN+rVV10 relaxes that. Its edges are the free sheet's in HSE06, each moved as spin–orbit coupling moves r²SCAN's. The code is our DFT code, but for the crystal, the spin–orbit shifts and the glass's ε∞, which are VASP's.", "check_against_measurements": {"summary": "This method failed its check, against 20 barriers for holes by photoemission on MoS₂ and WS₂ of one or more layers. A change of insulator was 1.31 eV off (root mean square), where 0.5 was allowed and predicting no change gives 1.28. The values were 1.0 eV off, and the worst, one each of TiO₂ and ZnO, 2.5 eV. Three changes of channel on silica were 0.95 eV off, against 0.57. Six conduction edges by internal photoemission were from 0.4 eV too low to 1.4 eV too high. These figures are from before hydrogen was tethered to the anions in the melt. The channel's gap, which the barrier for electrons subtracts, is unchecked, as are the density, the permittivity and the bonds.", "properties": {}}, "caveats": ["The barriers rest on the dipoles of the film's faces, which the potential and the assumed amount of hydrogen set, and the standard errors leave that out. The potential feels no long-range field, and nothing keeps a film unpolarised. So a stack's barriers are for the film's middle, between faces whose own can differ by 2 eV. An insulator that is grown on a sheet may meet it quite differently, and its screening of the sheet's gap isn't included.", "A stack has a gap if r²SCAN gives it over 0.3 eV at its one k-point. The others are averaged in, and the mean is unsound if they are the majority.", "By our own rule, a cell is partly crystallised if its cations' strongest Bragg peak is over half a perfect crystal's. Glassy ones have 0.15 to 0.4 of it, and some lie between.", "The hybrid's gaps of these glasses can miss those of real films by about 2 eV either way. Silica's is 9.9 eV against a measured 8.9 (Afanas'ev and Stesmans, 2000).", "The quick quench leaves defects in some films, such as molecules of water, or silicon with under four anions."], "against_photoemission": "This very pair wasn't compared. In the check's HfO₂ on multilayer MoS₂, the barrier for holes is 0.19 eV above the median of 2 series of measurements (whose values span 0.2 eV). This design may miss by another amount.", "this_stack": {"electron_barrier_ev": 1.705, "hole_barrier_ev": 1.799, "r2scan_gap_at_one_k_point_ev": 2.142}, "mean_of_all_stacks": {"electron_barrier_ev": 1.716, "hole_barrier_ev": 1.788, "percent_with_a_gap": 100.0}, "partly_crystallised": false, "strongest_bragg_peak_of_the_cations": 0.362, "closest_pair_across_without_hydrogen": {"atoms": "S–O", "angstrom": 3.03}, "hydrogens_on_no_anion": 0, "quench_ps": 13.8, "structure_from_learned_potential": {"lattice_angstrom": [[11.0, 0.0, 0.0], [-5.5, 9.526, 0.0], [0.0, 0.0, 24.904]], "sites_fractional": [["Mo", 0.1667, 0.6634, 0.0556], ["S", 0.8348, 0.3306, 0.9929], ["S", 0.8343, 0.3306, 0.1176], ["Mo", 0.3337, 0.997, 0.0553], ["S", 0.0013, 0.664, 0.9928], ["S", 0.0008, 0.6643, 0.1178], ["Mo", 0.1671, 0.1632, 0.0552], ["S", 0.8343, 0.8309, 0.993], ["S", 0.8352, 0.8314, 0.1178], ["Mo", 0.3335, 0.4961, 0.0558], ["S", 0.0006, 0.1635, 0.9929], ["S", 0.0011, 0.164, 0.1178], ["Mo", 0.5008, 0.8303, 0.0557], ["S", 0.1676, 0.4971, 0.9932], ["S", 0.1668, 0.4968, 0.118], ["Mo", 0.5007, 0.33, 0.0553], ["S", 0.1674, 0.997, 0.9928], ["S", 0.1675, 0.9973, 0.1177], ["Mo", 0.6684, 0.6642, 0.0556], ["S", 0.3339, 0.3304, 0.993], ["S", 0.3335, 0.3295, 0.1178], ["Mo", 0.8344, 0.9973, 0.0555], ["S", 0.501, 0.6624, 0.9938], ["S", 0.5008, 0.6636, 0.1181], ["Mo", 0.6681, 0.1638, 0.0552], ["S", 0.3333, 0.8301, 0.9937], ["S", 0.3337, 0.8308, 0.1179], ["Mo", 0.8354, 0.4973, 0.0552], ["S", 0.5012, 0.1635, 0.9929], ["S", 0.501, 0.1631, 0.1173], ["Mo", 0.0012, 0.8303, 0.0552], ["S", 0.6682, 0.4976, 0.993], ["S", 0.6687, 0.4977, 0.1173], ["Mo", 0.0007, 0.3301, 0.0554], ["S", 0.6675, 0.9966, 0.9931], ["S", 0.668, 0.9979, 0.1178], ["O", 0.1108, 0.7594, 0.4507], ["Hf", 0.2103, 0.2713, 0.6265], ["O", 0.0431, 0.7461, 0.7165], ["O", 0.1245, 0.9102, 0.6291], ["Hf", 0.4741, 0.7405, 0.8136], ["O", 0.5328, 0.711, 0.7112], ["O", 0.7706, 0.1096, 0.4956], ["O", 0.8543, 0.5126, 0.7742], ["O", 0.724, 0.0178, 0.7081], ["Hf", 0.3814, 0.9811, 0.3573], ["Hf", 0.1419, 0.7343, 0.6364], ["O", 0.5176, 0.4917, 0.6628], ["O", 0.1609, 0.8305, 0.3333], ["Hf", 0.4298, 0.14, 0.5502], ["Hf", 0.103, 0.9658, 0.707], ["O", 0.8179, 0.9603, 0.5576], ["Ti", 0.5467, 0.2451, 0.2809], ["Hf", 0.1057, 0.9502, 0.4619], ["O", 0.0045, 0.0633, 0.4618], ["O", 0.938, 0.5756, 0.6377], ["O", 0.2586, 0.9727, 0.518], ["Hf", 0.901, 0.7063, 0.7991], ["O", 0.6736, 0.3971, 0.6456], ["Ti", 0.9504, 0.1325, 0.5119], ["O", 0.6798, 0.8334, 0.802], ["O", 0.2872, 0.4475, 0.6901], ["O", 0.4748, 0.0494, 0.2748], ["O", 0.6493, 0.2621, 0.5441], ["Ti", 0.7833, 0.4378, 0.3714], ["O", 0.6054, 0.4413, 0.3889], ["O", 0.9924, 0.5418, 0.3569], ["O", 0.4207, 0.1978, 0.3343], ["Hf", 0.9401, 0.6265, 0.5097], ["O", 0.4768, 0.2289, 0.475], ["Hf", 0.4285, 0.6295, 0.6405], ["Hf", 0.4802, 0.2568, 0.6712], ["O", 0.5534, 0.0908, 0.398], ["O", 0.2232, 0.266, 0.3921], ["O", 0.3005, 0.8408, 0.688], ["Hf", 0.9048, 0.189, 0.6786], ["O", 0.3795, 0.2566, 0.5973], ["O", 0.1438, 0.6988, 0.551], ["O", 0.9743, 0.8244, 0.5279], ["O", 0.4983, 0.0052, 0.5178], ["O", 0.5048, 0.3565, 0.7494], ["O", 0.5146, 0.3309, 0.2262], ["O", 0.3932, 0.4349, 0.4608], ["O", 0.9419, 0.9027, 0.76], ["O", 0.8298, 0.7975, 0.6501], ["O", 0.9386, 0.8352, 0.4078], ["O", 0.4367, 0.1713, 0.8578], ["O", 0.7664, 0.1506, 0.6095], ["Hf", 0.9656, 0.9314, 0.5921], ["O", 0.2296, 0.9802, 0.7678], ["O", 0.847, 0.3351, 0.6845], ["O", 0.8015, 0.3284, 0.4196], ["O", 0.2688, 0.587, 0.4915], ["O", 0.4732, 0.7809, 0.889], ["O", 0.0101, 0.0744, 0.6634], ["O", 0.8, 0.6881, 0.8652], ["O", 0.0732, 0.3239, 0.498], ["O", 0.425, 0.5343, 0.7937], ["O", 0.4375, 0.8768, 0.772], ["O", 0.8496, 0.5799, 0.4378], ["O", 0.5653, 0.7038, 0.3756], ["O", 0.2429, 0.5446, 0.3773], ["Ti", 0.9332, 0.5133, 0.7128], ["O", 0.0198, 0.2728, 0.7444], ["O", 0.7183, 0.3368, 0.308], ["Hf", 0.3167, 0.8135, 0.4956], ["Hf", 0.4026, 0.2731, 0.4085], ["Ti", 0.5345, 0.5328, 0.738], ["O", 0.3702, 0.828, 0.4183], ["Hf", 0.4808, 0.6006, 0.5148], ["Hf", 0.5079, 0.9749, 0.6942], ["Ti", 0.405, 0.7152, 0.3705], ["O", 0.4952, 0.1336, 0.7306], ["O", 0.4032, 0.8193, 0.318], ["Hf", 0.7124, 0.5955, 0.6243], ["Hf", 0.2105, 0.4059, 0.4347], ["O", 0.2679, 0.0403, 0.4098], ["Ti", 0.0006, 0.7191, 0.38], ["O", 0.723, 0.6452, 0.7409], ["O", 0.8339, 0.6337, 0.3422], ["O", 0.4913, 0.7868, 0.521], ["O", 0.0841, 0.7476, 0.8253], ["O", 0.4809, 0.0936, 0.6291], ["Hf", 0.7091, 0.6591, 0.4037], ["Hf", 0.6396, 0.9696, 0.563], ["O", 0.658, 0.6667, 0.4776], ["Hf", 0.1428, 0.4911, 0.558], ["Hf", 0.7489, 0.8515, 0.7296], ["Hf", 0.2135, 0.763, 0.7678], ["Hf", 0.3715, 0.1755, 0.7881], ["Hf", 0.6511, 0.1856, 0.4645], ["O", 0.2486, 0.6281, 0.6215], ["O", 0.7707, 0.5537, 0.5566], ["Hf", 0.7977, 0.3507, 0.5994], ["O", 0.5847, 0.6556, 0.5866], ["O", 0.3175, 0.4612, 0.5778], ["O", 0.2672, 0.1736, 0.6911], ["O", 0.0527, 0.3258, 0.6174], ["Hf", 0.205, 0.4373, 0.7613], ["O", 0.2298, 0.2578, 0.7973], ["O", 0.9417, 0.4484, 0.54], ["O", 0.5269, 0.8595, 0.6285], ["O", 0.1151, 0.5604, 0.7235], ["O", 0.2535, 0.6182, 0.8053], ["O", 0.0956, 0.1308, 0.564], ["H", 0.0656, 0.5199, 0.3662], ["H", 0.5706, 0.3993, 0.1993], ["H", 0.1657, 0.768, 0.3072], ["H", 0.5021, 0.9835, 0.2624], ["H", 0.1329, 0.1834, 0.7984], ["H", 0.3899, 0.7541, 0.9098], ["H", 0.7402, 0.7274, 0.8709], ["H", 0.4672, 0.1689, 0.8936]]}, "structure_after_r2scan": {"lattice_angstrom": [[11.0, 0.0, 0.0], [-5.5, 9.526, 0.0], [0.0, 0.0, 24.904]], "sites_fractional": [["Mo", 0.1589, 0.6461, 0.0533], ["S", 0.8265, 0.3132, 0.9903], ["S", 0.8265, 0.3134, 0.1158], ["Mo", 0.326, 0.9803, 0.0532], ["S", 0.993, 0.6466, 0.9901], ["S", 0.9927, 0.6467, 0.1158], ["Mo", 0.1598, 0.1467, 0.053], ["S", 0.8264, 0.8139, 0.9903], ["S", 0.8269, 0.8138, 0.1158], ["Mo", 0.3265, 0.4798, 0.0534], ["S", 0.993, 0.1467, 0.9904], ["S", 0.9933, 0.1469, 0.1158], ["Mo", 0.4933, 0.8132, 0.0534], ["S", 0.16, 0.4801, 0.9905], ["S", 0.1595, 0.4797, 0.116], ["Mo", 0.4929, 0.3136, 0.0532], ["S", 0.1597, 0.9802, 0.9902], ["S", 0.1594, 0.98, 0.1158], ["Mo", 0.6601, 0.6472, 0.0531], ["S", 0.3265, 0.3136, 0.9903], ["S", 0.3262, 0.313, 0.1159], ["Mo", 0.8264, 0.9802, 0.0532], ["S", 0.4932, 0.646, 0.9909], ["S", 0.4933, 0.6466, 0.1161], ["Mo", 0.66, 0.1466, 0.0532], ["S", 0.3254, 0.8131, 0.9913], ["S", 0.3261, 0.8134, 0.116], ["Mo", 0.8268, 0.4801, 0.0529], ["S", 0.4933, 0.1468, 0.9907], ["S", 0.4931, 0.1468, 0.1158], ["Mo", 0.9931, 0.8134, 0.0529], ["S", 0.6598, 0.4803, 0.9903], ["S", 0.6604, 0.4808, 0.1153], ["Mo", 0.9931, 0.3134, 0.0531], ["S", 0.6596, 0.9797, 0.9905], ["S", 0.6598, 0.9801, 0.116], ["O", 0.112, 0.764, 0.4515], ["Hf", 0.2132, 0.2772, 0.6268], ["O", 0.0463, 0.7531, 0.7183], ["O", 0.1246, 0.9124, 0.6302], ["Hf", 0.4772, 0.7441, 0.8136], ["O", 0.5362, 0.7135, 0.7112], ["O", 0.7724, 0.1145, 0.496], ["O", 0.8574, 0.5155, 0.7753], ["O", 0.7276, 0.0225, 0.709], ["Hf", 0.3834, 0.9875, 0.3579], ["Hf", 0.1428, 0.7368, 0.6385], ["O", 0.5158, 0.4913, 0.6645], ["O", 0.1632, 0.8347, 0.3349], ["Hf", 0.4322, 0.1447, 0.5509], ["Hf", 0.1058, 0.9722, 0.7077], ["O", 0.8207, 0.9659, 0.558], ["Ti", 0.5469, 0.2503, 0.2816], ["Hf", 0.1077, 0.9559, 0.4624], ["O", 0.0082, 0.0703, 0.4624], ["O", 0.938, 0.5793, 0.6405], ["O", 0.2609, 0.9786, 0.5184], ["Hf", 0.9064, 0.7114, 0.7976], ["O", 0.674, 0.399, 0.6462], ["Ti", 0.9519, 0.138, 0.5126], ["O", 0.6815, 0.8274, 0.801], ["O", 0.2858, 0.452, 0.6899], ["O", 0.4759, 0.0544, 0.2758], ["O", 0.6514, 0.2668, 0.5446], ["Ti", 0.7842, 0.4448, 0.372], ["O", 0.6065, 0.4487, 0.39], ["O", 0.9933, 0.546, 0.3577], ["O", 0.4228, 0.2037, 0.3354], ["Hf", 0.9402, 0.632, 0.5113], ["O", 0.4788, 0.2334, 0.4756], ["Hf", 0.4298, 0.6332, 0.6412], ["Hf", 0.4812, 0.261, 0.6719], ["O", 0.5553, 0.0941, 0.3987], ["O", 0.2254, 0.2724, 0.3929], ["O", 0.3034, 0.8488, 0.6885], ["Hf", 0.9076, 0.1937, 0.6792], ["O", 0.3812, 0.2613, 0.5977], ["O", 0.144, 0.7046, 0.5527], ["O", 0.9767, 0.8311, 0.5277], ["O", 0.5001, 0.0088, 0.5188], ["O", 0.5086, 0.3602, 0.7504], ["O", 0.5158, 0.3386, 0.2271], ["O", 0.3944, 0.4404, 0.462], ["O", 0.9437, 0.9074, 0.76], ["O", 0.8323, 0.8066, 0.6505], ["O", 0.9411, 0.8407, 0.4081], ["O", 0.4361, 0.1701, 0.8586], ["O", 0.7678, 0.1545, 0.61], ["Hf", 0.9688, 0.9371, 0.5922], ["O", 0.2326, 0.9862, 0.7683], ["O", 0.8467, 0.3371, 0.6847], ["O", 0.8012, 0.336, 0.4212], ["O", 0.2692, 0.5928, 0.4922], ["O", 0.4791, 0.7883, 0.8886], ["O", 0.013, 0.0806, 0.6638], ["O", 0.7982, 0.6894, 0.8622], ["O", 0.0763, 0.3291, 0.4992], ["O", 0.4282, 0.5383, 0.7935], ["O", 0.4432, 0.8817, 0.7719], ["O", 0.8506, 0.5858, 0.4392], ["O", 0.5676, 0.7109, 0.3775], ["O", 0.2446, 0.5507, 0.3783], ["Ti", 0.9355, 0.5132, 0.7141], ["O", 0.0218, 0.2798, 0.7448], ["O", 0.7173, 0.3417, 0.3088], ["Hf", 0.3182, 0.8175, 0.4967], ["Hf", 0.4045, 0.2798, 0.4095], ["Ti", 0.5408, 0.537, 0.7392], ["O", 0.3721, 0.8339, 0.4197], ["Hf", 0.4855, 0.6059, 0.5161], ["Hf", 0.5108, 0.9806, 0.6947], ["Ti", 0.4066, 0.7216, 0.3719], ["O", 0.495, 0.137, 0.7314], ["O", 0.4056, 0.8255, 0.3191], ["Hf", 0.7152, 0.5997, 0.6284], ["Hf", 0.2123, 0.4117, 0.4356], ["O", 0.2704, 0.047, 0.4107], ["Ti", 0.0029, 0.7233, 0.3816], ["O", 0.7308, 0.6467, 0.7353], ["O", 0.8345, 0.6367, 0.3437], ["O", 0.4922, 0.7896, 0.5231], ["O", 0.0878, 0.7536, 0.8257], ["O", 0.4843, 0.0989, 0.6295], ["Hf", 0.7119, 0.6662, 0.4047], ["Hf", 0.6423, 0.975, 0.564], ["O", 0.6623, 0.6716, 0.4791], ["Hf", 0.1445, 0.4965, 0.5587], ["Hf", 0.7519, 0.8555, 0.7282], ["Hf", 0.2179, 0.7703, 0.7685], ["Hf", 0.3749, 0.1801, 0.7889], ["Hf", 0.6525, 0.1901, 0.4649], ["O", 0.2516, 0.6337, 0.6218], ["O", 0.7759, 0.5615, 0.5602], ["Hf", 0.7994, 0.3556, 0.5999], ["O", 0.5872, 0.6563, 0.5883], ["O", 0.3192, 0.4657, 0.5783], ["O", 0.2693, 0.1801, 0.6917], ["O", 0.0538, 0.3308, 0.6177], ["Hf", 0.2083, 0.442, 0.7615], ["O", 0.233, 0.2636, 0.7972], ["O", 0.9438, 0.4542, 0.5408], ["O", 0.5303, 0.8641, 0.6296], ["O", 0.121, 0.5702, 0.7225], ["O", 0.2578, 0.6238, 0.8048], ["O", 0.0979, 0.136, 0.5647], ["H", 0.0687, 0.5267, 0.3663], ["H", 0.5789, 0.4169, 0.2049], ["H", 0.1682, 0.775, 0.3075], ["H", 0.5009, 0.9869, 0.2631], ["H", 0.1363, 0.1904, 0.802], ["H", 0.4032, 0.7804, 0.9105], ["H", 0.7448, 0.7364, 0.867], ["H", 0.4757, 0.1699, 0.8929]]}, "definitions": "The barrier for holes is the channel's valence edge less the insulator's, and that for electrons is the insulator's conduction edge less the channel's. By our own rule, the glass's valence edge passes over one filled level for every 20 anions, which in oxides usually puts it 0.2 to 0.7 eV under the highest, and with nitrogen can put it further. Its conduction edge passes over up to as many empty levels that are spread over fewer than ten atoms.", "run_times": ["r²SCAN and HSE06 on the channel in our DFT code, 2 runs (3 to 12 atoms): 8 to 30 s each on 16 vCPUs (AMD EPYC, Intel Xeon).", "melt, quench and vibrations of the glass with PET-MAD, 6 runs (105 atoms): 1,038 to 2,885 s each on 4 vCPUs (AMD EPYC, Intel Xeon).", "r²SCAN relaxation of the glass in our DFT code, 6 runs (105 atoms): 262 to 854 s each on 16 vCPUs (AMD EPYC, Intel Xeon).", "levels of the glass in our DFT code, once with HSE06 and twice with dielectric-dependent PBE0, 6 runs (105 atoms): 416 to 771 s each on 16 vCPUs (AMD EPYC, Intel Xeon).", "melt and quench of the film with PET-MAD, 16 runs (117 atoms): 1,261 to 2,644 s each on 4 vCPUs (AMD EPYC).", "relaxation of the sheet on the film with PET-MAD and D3, 16 runs (153 atoms): 411 to 846 s each on 4 vCPUs (AMD EPYC).", "r²SCAN+rVV10 relaxation of the stack in our DFT code, 16 runs (153 atoms): 72 to 217 s each on 16 vCPUs (AMD EPYC, Intel Xeon)."]}